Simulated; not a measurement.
{"formula": "HfV2O7", "space_group": "Pa-3", "property": "surface energy and band edges", "of": {"face": "(1 1 0)", "termination": "O, with O at 0.18 Å, VO at 0.99 Å, O at 1.16 Å, O at 1.46 Å and O at 2.26 Å beneath it as cut"}, "method": {"name": "r²SCAN on a slab", "program": "dft"}, "notes": ["The cut isn't flat, but goes round some atoms.", "The cut breaks 7.2 Hf–O (2.06 Å) bonds per nm², for the two new faces together.", "The slab is bare and stoichiometric. A learned potential (PET-OMat) chose its cut and starting positions, from which r²SCAN relaxed it, with its middle held.", "The values leave out spin–orbit coupling.", "The remaining notes are on the crystal's structure and ground state.", "In our tests on thirteen oxides of pentavalent V, the gap in r²SCAN was from 13% narrower than the measured one to 30% wider, and more often wider."], "caution": "Some of these results are doubtful; see the notes after them.", "structure": {"cell": {"a": 8.874}, "sites": [["Hf", "4a", 0, 0, 0], ["V", "8c", 0.3854, 0.3854, 0.3854], ["O", "4b", 0.5, 0.5, 0.5], ["O", "24d", 0.0634, 0.7039, 0.4078]], "relaxed_in": "r²SCAN", "starting_structure": "a calculated one from the Materials Project", "slab": {"atoms": 120, "thickness_A": 18.8, "surface_cell": {"a": 8.87, "b": 12.55, "gamma": 90.0}}}, "values": {"surface_energy_J_per_m2": null, "ionisation_energy_eV": null, "electron_affinity_eV": null}, "ground_state": {"method": "r²SCAN", "program": "dft", "energy_above_hull_meV_per_atom": 0, "magnetic_order": "none"}, "notes_on_the_results": {"notes": ["More than 3.5 Å below the face, neighbouring atoms move 0.5 Å against each other as the slab relaxes, so it may no longer be a piece of this crystal. So its figures are unreliable, and none is given as a value."], "on_the_method": {"known_error": "None applies, since it gives no value."}}, "run_times": {"this_property": ["The learned potential PET-OMat, first guess at the structure, which DFT may not use (40 atoms): 18 s on 4 vCPUs (AMD EPYC).", "The learned potential PET-OMat, screening and relaxations of candidate slabs, 4 runs: from 4.5 min (at most 128 atoms, 1 face) to 14 min (at most 200 atoms, 2 faces) on 16 vCPUs (AMD EPYC), summing to 37 min.", "r²SCAN relaxation in a fixed cell, 6 runs (cell with vacuum): from 66 s (80 atoms, 4 k-points, 8 steps) to 23 min (200 atoms, 6 k-points, 17 steps) on 16 vCPUs (AMD EPYC), summing to 34 min.", "r²SCAN single point, 8 runs: from 25 s (40 atoms, 72 k-points) to 7.0 min (200 atoms, 8 k-points, cell with vacuum) on 16 vCPUs, summing to 18 min.", "r²SCAN single point, 2 runs (40 atoms): 21 s (3×3×3 k-mesh) and 38 s (24 k-points) on 4 vCPUs (AMD EPYC).", "r²SCAN single point with band energies, 3 runs (cell with vacuum): from 3.7 min (120 atoms, 6 k-points, bands at 14 k-points) to 10 min (200 atoms, 8 k-points, bands at 10 k-points) on 16 vCPUs (AMD EPYC), summing to 18 min.", "r²SCAN single point with band energies (40 atoms, 3×3×3 k-mesh, bands at 1 k-point): 18 s on 4 vCPUs (AMD EPYC).", "HSE06 single point with band energies (40 atoms, 3×3×3 k-mesh, bands at 1 k-point): 57 s on 32 vCPUs (AMD EPYC).", "HSE06 single point (80 atoms, 4 k-points, cell with vacuum): 29 min on 32 vCPUs (AMD EPYC).", "Together these used 45 vCPU-hours.", "These runs were for 3 cuts of its faces together."]}}